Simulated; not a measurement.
{"material": "amorphous SiO₂/largely crystalline HfO₂ with an oxide layer of 50% Ca and 50% Mg, at 10.9×10¹⁴ cations/cm²", "family": "thinner and thicker dipole layers between amorphous silica and largely crystalline hafnia", "design": {"dopant": "Ca", "codopant": "Mg", "share": 50, "cations": 12}, "added_cations_1e14_per_cm2": {"Ca": 5.44, "Mg": 5.44}, "method": "Learned potentials made this structure. NEP89 quenched the two films, and PET-MAD relaxed them, and then, with every mass set to 25 u, melted the middle of the stack at 5000 K, held it at 3200 K for 4.5 ps, cooled it to 1400 K in 9 ps and then to 100 K, and relaxed it. r²SCAN at 500 eV (PAW, Γ point, dipole correction) then relaxed it for up to 12 steps, towards 0.12 eV/Å. Atoms tagged 0 stayed where the potentials put them, and those tagged 2 moved as one body. The undoped stacks' and crystalline oxides' values were calculated beforehand in the DFT code, with the same PAW files. A threshold shift is the vacuum step of a blank, which is the same stack with a layer of HfO₂, less this stack's. The blank's layer has as many cations as this one. What HSE06 adds to the blank is taken from a blank with eight. No cell was tested for whether bonds still join the silica to the hafnia.", "check_against_measurements": "At this dose the method failed its check. With La, Al and Y, mean shifts from the blank were 0.37 V off, where predicting no shift gives 0.29, though the three came out in the measured order. From the stack with no layer, which wasn't the check's zero, they were 0.20 V off. The measured values were interpolated or scaled from other doses, and the other elements and quantities are unchecked at this one. No measured shift was compared for Ca. Measured with Mg alone, in other stacks: −0.2 V (Ritzenthaler et al., ICICDT 2015) and −0.5 V (Sato et al., VLSI Symposium 2008), both at unknown doses.", "limits": "There is no silicon channel, gate metal or fixed charge, and the layer was put at the interface by hand. The potentials have no explicit long-range electrostatics. PET-MAD's energies favour large dipoles more than r²SCAN's do, so it probably exaggerates differences between layers. The slab's free faces can set its gap. The melt's height is fixed by an assumed volume for each oxide, which the added thickness mostly repeats.", "note": "This is one small glass. Its step scatters from glass to glass by 0.6 to 1.2 V, depending on the layer, so only the mean of many is a prediction. A state's shares are as the DFT code divides it among the atoms, and another division would give other shares.", "zero_of_the_shifts": "The blank only adds HfO₂ to HfO₂, which should shift nothing, yet its vacuum step lies 0.41 ± 0.05 V from that of the stack with no layer, for an unknown cause. So the zero of these shifts is unsure by about that much, and those from the blank were mostly more negative than the measured ones.", "threshold_shift_of_all_cells_V": {"mean": -1.0, "standard_error": 0.08, "cells": 127, "mean_from_the_stack_with_no_layer": -0.579}, "r2SCAN": {"vacuum_step_hafnia_less_silica_eV": -2.57, "slab_gap_eV": 2.945, "highest_filled_state_shares": {"O": 0.95, "Si": 0.03, "Hf": 0.0, "Mg": 0.01, "Ca": 0.02}, "lowest_empty_state_shares": {"O": 0.39, "Si": 0.0, "Hf": 0.61, "Mg": 0.0, "Ca": 0.0}, "threshold_shift_V": 0.639, "largest_force_left_eV_per_angstrom": 0.108, "dopants": {"Ca": {"effective_coordination_number": 4.6, "oxygen_bond_angstrom": 2.347, "share_of_its_oxygens_on_Si": 0.54, "share_of_its_oxygens_on_Hf": 0.5}, "Mg": {"effective_coordination_number": 4.54, "oxygen_bond_angstrom": 2.054, "share_of_its_oxygens_on_Si": 0.39, "share_of_its_oxygens_on_Hf": 0.61}}, "Si_O_Si_bridges": 41, "oxygens_on_one_Si": 14, "O_O_bonds": 0}, "structure_from_the_learned_potentials": {"cell_angstrom": [10.5, 10.5, 29.0], "elements": "O O O Si O Si O Si O O O Si Si O Si O Si O O Si O O O Si Si O O O Si Si O Si O Si O Si O Si O Si O O Si O Si O O O O Si O O O O O O O O O O Si O Si O Si O O O O O Si O O O O O Hf O Hf Hf Hf Hf O O O O Hf O O Hf O O Hf O O Hf O O Hf O O O Hf O O O O Hf O Hf Hf O O O Hf O Hf O Hf O Hf O O Hf O O O O O O O O O O Hf Hf O Hf O Hf O O Hf O Mg Ca O Ca Mg O O Ca O O O O Mg O Mg O O Ca Mg Ca O Ca Mg O", "tags": "000101100101110000010110110111000110101010011011010010101100001101010001111121112211212122222212221121112121221222111212111222212112112122122112111111111111111111111111", "positions_angstrom": [[5.747, 2.725, 7.55], [1.735, 3.892, 5.582], [0.318, 4.396, 7.728], [6.034, 3.33, 9.065], [6.294, 5.914, 7.41], [3.665, 8.108, 13.838], [10.1, 4.307, 10.412], [0.259, 4.372, 6.101], [9.318, 0.576, 5.32], [0.719, 3.182, 18.045], [5.131, 6.697, 5.315], [9.657, 9.768, 10.627], [0.663, 4.784, 9.293], [3.05, 1.93, 14.696], [8.843, 1.992, 5.98], [10.344, 5.91, 5.698], [7.461, 5.685, 8.512], [9.013, 8.357, 5.96], [1.593, 8.544, 7.684], [5.226, 8.947, 11.482], [6.5, 4.325, 5.36], [5.325, 8.768, 9.88], [9.507, 10.196, 12.17], [5.953, 2.95, 5.961], [1.375, 7.992, 9.211], [4.027, 8.136, 12.206], [3.918, 0.04, 8.547], [8.372, 8.897, 10.201], [8.836, 1.038, 12.877], [4.081, 8.91, 8.877], [9.634, 3.344, 5.49], [9.035, 6.769, 6.162], [1.346, 0.962, 8.352], [7.737, 7.612, 10.977], [4.875, 2.395, 12.606], [6.416, 5.857, 5.781], [2.877, 8.257, 9.765], [2.049, 9.017, 6.202], [6.08, 2.048, 10.117], [10.226, 0.905, 8.383], [7.233, 6.546, 9.881], [4.352, 7.884, 7.653], [3.193, 3.701, 6.31], [2.006, 4.021, 9.719], [8.652, 6.174, 13.482], [0.735, 9.336, 5.344], [0.956, 6.446, 9.319], [7.717, 4.831, 13.227], [9.304, 1.963, 7.549], [5.893, 1.522, 11.64], [8.743, 6.346, 7.735], [9.842, 10.011, 7.656], [8.757, 6.95, 12.016], [4.4, 3.028, 5.397], [0.447, 8.931, 10.151], [3.531, 5.275, 6.791], [5.028, 4.386, 9.656], [4.228, 6.709, 14.415], [7.236, 1.981, 5.645], [2.794, 10.474, 6.309], [9.833, 9.723, 6.056], [7.792, 6.409, 5.207], [3.229, 2.218, 13.089], [7.387, 1.477, 12.254], [3.943, 6.858, 6.417], [9.807, 0.778, 9.935], [7.516, 4.09, 8.83], [9.329, 2.931, 16.096], [2.828, 7.73, 5.604], [3.059, 2.506, 7.432], [2.815, 0.906, 7.662], [6.598, 8.234, 12.015], [2.623, 5.422, 16.484], [4.117, 2.738, 17.902], [2.207, 5.732, 19.454], [9.326, 2.982, 20.103], [0.645, 5.689, 23.363], [4.619, 5.386, 18.431], [4.458, 6.236, 16.369], [9.317, 9.521, 18.423], [2.396, 8.354, 22.258], [7.644, 5.69, 23.363], [9.695, 0.515, 19.708], [2.272, 10.429, 16.368], [7.646, 6.942, 21.779], [0.651, 8.455, 18.165], [9.394, 8.353, 22.261], [2.075, 0.589, 19.213], [7.643, 4.218, 21.975], [5.892, 3.102, 22.265], [0.644, 9.468, 21.975], [9.393, 4.542, 23.79], [7.646, 0.438, 23.369], [7.642, 1.691, 21.787], [5.999, 7.676, 16.468], [0.645, 0.437, 23.369], [5.899, 9.79, 23.79], [2.395, 4.54, 23.793], [7.967, 1.429, 16.096], [7.355, 10.252, 19.048], [7.647, 9.471, 21.972], [2.449, 8.242, 20.129], [7.904, 6.699, 19.615], [2.549, 3.549, 12.498], [5.89, 1.734, 23.742], [9.396, 8.15, 20.179], [2.393, 6.982, 23.731], [0.647, 1.972, 19.685], [5.894, 6.985, 23.733], [4.143, 5.69, 23.361], [7.763, 1.6, 19.695], [4.141, 4.216, 21.973], [9.392, 9.789, 23.793], [9.396, 1.732, 23.742], [0.694, 6.99, 19.671], [6.574, 10.322, 16.505], [2.485, 9.499, 18.056], [2.392, 1.73, 23.744], [9.286, 4.152, 17.778], [5.892, 4.544, 23.787], [4.017, 1.666, 19.543], [3.886, 7.936, 17.874], [9.583, 0.272, 16.954], [2.392, 3.099, 22.268], [0.644, 6.941, 21.778], [4.145, 6.942, 21.778], [2.397, 9.788, 23.788], [7.45, 5.202, 18.384], [9.397, 6.983, 23.735], [7.59, 2.569, 17.954], [5.97, 4.968, 16.053], [0.644, 1.69, 21.786], [5.879, 2.491, 20.086], [9.559, 5.665, 16.641], [9.392, 3.102, 22.267], [3.968, 6.815, 19.623], [4.142, 1.691, 21.786], [5.897, 8.354, 22.259], [4.467, 10.425, 18.48], [4.147, 0.437, 23.368], [4.149, 9.47, 21.975], [7.985, 7.947, 18.008], [6.002, 9.038, 17.96], [0.644, 4.217, 21.976], [9.44, 4.138, 12.24], [3.487, 4.957, 10.988], [5.921, 7.754, 19.875], [1.12, 2.336, 11.111], [7.667, 6.455, 16.454], [10.135, 5.529, 13.594], [2.098, 8.311, 14.161], [0.814, 1.847, 16.089], [8.105, 7.151, 14.635], [9.842, 2.278, 12.7], [9.716, 5.674, 19.432], [8.501, 0.495, 14.364], [5.928, 3.926, 17.886], [2.46, 2.929, 20.165], [2.662, 4.28, 18.142], [4.418, 9.451, 14.433], [5.283, 0.023, 11.755], [4.597, 1.138, 16.123], [6.473, 3.97, 14.442], [0.905, 6.326, 15.239], [2.462, 0.907, 12.491], [6.74, 8.988, 14.578], [2.525, 10.33, 14.273], [6.376, 2.294, 15.329]]}, "structure_after_r2SCAN": {"cell_angstrom": [10.5, 10.5, 29.0], "elements": "O O O Si O Si O Si O O O Si Si O Si O Si O O Si O O O Si Si O O O Si Si O Si O Si O Si O Si O Si O O Si O Si O O O O Si O O O O O O O O O O Si O Si O Si O O O O O Si O O O O O Hf O Hf Hf Hf Hf O O O O Hf O O Hf O O Hf O O Hf O O Hf O O O Hf O O O O Hf O Hf Hf O O O Hf O Hf O Hf O Hf O O Hf O O O O O O O O O O Hf Hf O Hf O Hf O O Hf O Mg Ca O Ca Mg O O Ca O O O O Mg O Mg O O Ca Mg Ca O Ca Mg O", "tags": "000101100101110000010110110111000110101010011011010010101100001101010001111121112211212122222212221121112121221222111212111222212112112122122112111111111111111111111111", "positions_angstrom": [[5.747, 2.725, 7.55], [1.735, 3.892, 5.582], [0.318, 4.396, 7.728], [6.073, 3.326, 9.046], [6.294, 5.914, 7.41], [4.206, 8.369, 13.837], [10.291, 4.272, 10.408], [0.259, 4.372, 6.101], [9.318, 0.576, 5.32], [1.5, 3.545, 17.906], [5.131, 6.697, 5.315], [9.77, 9.778, 10.586], [0.769, 4.795, 9.25], [3.557, 2.283, 14.638], [8.843, 1.992, 5.98], [10.344, 5.91, 5.698], [7.461, 5.685, 8.512], [9.013, 8.357, 5.96], [1.593, 8.544, 7.684], [5.559, 9.077, 11.424], [6.5, 4.325, 5.36], [5.447, 8.891, 9.828], [9.639, 10.194, 12.136], [5.953, 2.95, 5.961], [1.459, 7.994, 9.209], [4.302, 8.415, 12.185], [3.918, 0.04, 8.547], [8.497, 8.93, 10.078], [9.221, 1.17, 12.761], [4.15, 8.924, 8.878], [9.634, 3.344, 5.49], [9.035, 6.769, 6.162], [1.346, 0.962, 8.352], [7.959, 7.621, 10.883], [5.337, 2.521, 12.616], [6.416, 5.857, 5.781], [2.979, 8.199, 9.768], [2.049, 9.017, 6.202], [6.246, 2.05, 10.06], [10.226, 0.905, 8.383], [7.308, 6.542, 9.89], [4.352, 7.884, 7.653], [3.193, 3.701, 6.31], [2.173, 4.105, 9.595], [9.223, 6.395, 13.311], [0.735, 9.336, 5.344], [1.017, 6.461, 9.305], [8.283, 5.041, 13.179], [9.304, 1.963, 7.549], [6.303, 1.652, 11.614], [8.743, 6.346, 7.735], [9.842, 10.011, 7.656], [9.146, 7.088, 11.81], [4.4, 3.028, 5.397], [0.59, 8.97, 10.161], [3.531, 5.275, 6.791], [5.085, 4.38, 9.66], [4.906, 7.015, 14.349], [7.236, 1.981, 5.645], [2.794, 10.474, 6.309], [9.833, 9.723, 6.056], [7.792, 6.409, 5.207], [3.691, 2.468, 13.012], [7.838, 1.779, 12.124], [3.943, 6.858, 6.417], [9.846, 0.79, 9.933], [7.516, 4.09, 8.83], [10.064, 3.231, 15.959], [2.828, 7.73, 5.604], [3.059, 2.506, 7.432], [2.815, 0.906, 7.662], [6.846, 8.209, 11.941], [3.348, 5.782, 16.431], [4.917, 3.079, 17.782], [3.022, 6.115, 19.383], [10.148, 3.358, 19.988], [1.488, 6.066, 23.235], [5.41, 5.733, 18.353], [5.175, 6.6, 16.308], [10.121, 9.878, 18.251], [3.239, 8.731, 22.131], [8.486, 6.067, 23.235], [10.539, 0.918, 19.474], [3.007, 10.785, 16.341], [8.488, 7.319, 21.652], [1.461, 8.839, 18.068], [10.237, 8.73, 22.134], [2.901, 0.975, 19.15], [8.485, 4.595, 21.848], [6.734, 3.479, 22.137], [1.486, 9.846, 21.848], [10.235, 4.919, 23.663], [8.488, 0.815, 23.241], [8.485, 2.068, 21.66], [6.755, 8.024, 16.373], [1.487, 0.814, 23.242], [6.742, 10.168, 23.663], [3.237, 4.917, 23.665], [8.642, 1.767, 15.982], [8.177, 10.615, 18.922], [8.49, 9.848, 21.844], [3.274, 8.629, 20.018], [8.724, 7.074, 19.467], [2.988, 3.747, 12.348], [6.732, 2.111, 23.614], [10.214, 8.524, 20.054], [3.235, 7.359, 23.603], [1.48, 2.37, 19.561], [6.737, 7.362, 23.605], [4.986, 6.067, 23.233], [8.595, 1.96, 19.571], [4.983, 4.594, 21.845], [10.235, 10.166, 23.666], [10.238, 2.109, 23.614], [1.508, 7.368, 19.547], [7.236, 10.691, 16.407], [3.294, 9.865, 18.014], [3.234, 2.107, 23.616], [10.048, 4.484, 17.635], [6.734, 4.921, 23.659], [4.841, 2.037, 19.425], [4.671, 8.286, 17.776], [10.281, 0.552, 16.722], [3.235, 3.476, 22.14], [1.486, 7.318, 21.65], [4.987, 7.319, 21.65], [3.239, 10.165, 23.661], [8.237, 5.556, 18.28], [10.239, 7.36, 23.607], [8.381, 2.926, 17.847], [6.672, 5.328, 15.976], [1.487, 2.067, 21.658], [6.709, 2.869, 19.972], [10.267, 5.973, 16.465], [10.235, 3.479, 22.139], [4.786, 7.179, 19.518], [4.984, 2.068, 21.658], [6.74, 8.731, 22.131], [5.261, 10.769, 18.424], [4.989, 0.814, 23.241], [4.991, 9.847, 21.847], [8.789, 8.302, 17.859], [6.789, 9.402, 17.849], [1.487, 4.594, 21.848], [9.886, 4.181, 12.272], [3.564, 5.279, 10.764], [6.75, 8.119, 19.768], [1.559, 2.408, 11.0], [8.387, 6.776, 16.301], [10.711, 5.762, 13.386], [2.664, 8.536, 14.283], [1.544, 2.167, 15.976], [8.739, 7.424, 14.449], [10.356, 2.295, 12.616], [10.547, 6.063, 19.23], [8.888, 0.717, 14.269], [6.705, 4.276, 17.769], [3.296, 3.332, 20.033], [3.445, 4.635, 18.072], [4.98, 9.717, 14.378], [5.858, 0.106, 11.792], [5.253, 1.496, 15.976], [6.988, 4.301, 14.355], [1.559, 6.533, 15.063], [2.947, 1.11, 12.491], [7.347, 9.267, 14.451], [3.099, 10.58, 14.266], [7.035, 2.665, 15.29]]}, "run_times": ["melt and quench of 2 cells with the learned potential PET-MAD, 64 runs (168 atoms): 3,122 to 6,261 s each on 4 vCPUs (AMD EPYC, Intel Xeon).", "r²SCAN relaxation, 127 runs (168 atoms): 114 to 1,164 s each on 16 vCPUs (AMD EPYC, Intel Xeon).", "HSE06 single point, 4 runs (168 atoms): 612 to 856 s each on 16 vCPUs (AMD EPYC, Intel Xeon)."]}